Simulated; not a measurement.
{"reaction": "[Cu(H₂O)₄]⁺ + N₂H₄ ⇌ [Cu(N₂H₄)(H₂O)₃]⁺ + H₂O", "what": "Binding of N₂H₄, to give Cu(I) with 1 × hydrazine, at a net charge of +1", "ligand": {"name": "hydrazine", "as_a_neutral_molecule": "N₂H₄", "SMILES_without_its_movable_protons,_and_with_its_donors_numbered": "[NH2:1][NH2:2]"}, "about": "An equilibrium in water at 25 °C and infinite dilution, of the sort that decides what wet etches, cleans and polishes dissolve and keep in solution. A complex here has one central atom, and is given in its lowest form found, with whatever number of bound waters that has. Ions and ligands are crossed to fill series, so many of these species would really precipitate, polymerise or react further, or form too slowly to be seen, and none of that is considered.", "series": ["Binding of N₂H₄, to give M(I) with 1 × hydrazine, at a net charge of +1", "Binding of L, with a charge of 0, to give Cu(I) with 1 × L, at a net charge of +1", "Binding of N₂H₄, to give Cu(I) with n × hydrazine, at a net charge of +1"], "method": {"solvent": "There are two models of the water, both inside a continuum. The fuller one gives each solute 12 explicit outer waters, beyond any that are bound to its centre. The other has no outer waters. The continuum has no hydrogen bonds, and hydrates small or highly charged ions too weakly, so without outer waters a reaction that neutralises charge is often too favourable by many powers of ten.", "structures": "The learned potential OrbMol-v2, with a cheap continuum and corrections from DFT, searched the number of bound waters, the donors, the protons' places, the shape and the conformation. The lowest forms were then relaxed in B3LYP-D4 by PySCF, in C-PCM water with SMD's radii, with def2-SVP on H to F, def2-TZVP on heavier atoms (less the main groups' f functions), and diffuse functions on N, chalcogens and halogens. They were ranked by their free energy in ωB97M-V, the main method, less 8 kJ/mol for each bound water, which is our estimate of its gain from outer waters. The lowest was given outer waters, as were any close second and any likely form with one or two more bound waters, which may last only among outer ones. The lowest of those was then taken, by that method and the potential's vibrations, or by DFT's own where those were in doubt. It's used in every method. The model with no outer waters uses the form from which that cluster was begun, which needn't be its own lowest. Except under its clusters, a species is described below as it is with no outer waters.", "outer_waters": "The learned potential searched about 250 arrangements of the outer waters on that form, and B3LYP-D4 relaxed the whole of the likeliest cluster in which the solute keeps its protons and ligands. Its vibrations are from one-sided differences of DFT's forces, less the potential's estimate of their anharmonic error. A solute X has the chemical potential of X(H₂O)₁₂, less that of (H₂O)₁₂ at a twelfth of the liquid's concentration. One minimum so stands for the liquid's many arrangements. Bound waters may come off as it relaxes, which leaves more than 12 outer ones, and those further ones are subtracted at water's own chemical potential. The solute's conformation isn't searched again among the waters, so it may keep an inner hydrogen bond that they would really open. A free ligand, or an ion with only water's ligands, usually has the mean of two or three independent searches. Any CCSD(T) value with outer waters is ωB97M-V's, plus what CCSD(T) changes in the reaction without them, in which each proton is for this counted as H₃O⁺ less H₂O. There is none if a species has another form among the waters.", "free_energies": "All methods share the terms for nuclear motion: a rigid rotor with B3LYP-D4's unscaled harmonic vibrations, from differences of its forces, with Grimme's free-rotor entropy for modes under about 100 cm⁻¹. Small imaginary wavenumbers, which waters' nearly free turns often give, count as real. The terms include the spin's multiplicity and the symmetry number, which for a complex and its clusters is that of its donors on the nearest ideal polyhedron, halved if it's chiral and its ligand isn't. A linear complex has the whole molecule's, if that is larger. Other forms, conformers and orbital degeneracy aren't counted. Solutes are at 1 mol/L, and water is the pure liquid.", "energies": "Final energies are single points by PySCF, in the def2-TZVPD basis with density fitting, in SMD's continuum of water at 25 °C, with SMD18's radii for Br and I and at least 2 Å for each metal. Elements past Kr have def2's scalar-relativistic core potentials, and there is no other relativity, no spin–orbit coupling and no counterpoise correction. The second continuum is C-PCM, with 1.2 times the van der Waals radii (1.32 Å for H, and at least 2.4 Å for metals) and no surface tensions. The values in a vacuum are on the same structures. There most ions with two or more negative charges don't bind their last electrons, which only the basis holds in. CCSD(T) is a composite estimate of its basis limit in a vacuum, with ωB97M-V's solvation energy added: Hartree–Fock in quadruple zeta, MP2's correlation extrapolated from triple and quadruple zeta (both by PySCF), and Psi4's DLPNO-CCSD(T) less its local MP2 in triple zeta, with its normal cut-offs, but for a tight one on pairs and looser ones on triples. The bases are jun-cc-pV(n+d)Z for H, B to F and Al to Cl, cc-pwCVnZ for the d block, and aug-cc-pwCVnZ less its highest diffuse shell for the heavier p block, with core potentials from Cu on. The d block's outer cores and the heavier p block's d shells are correlated, and other cores are frozen. On 14 small reactions of ours, the local approximation was 0.014 eV (0.6% of their mean size) from canonical CCSD(T) on average, and at most 0.04 eV (3%), and bound every complex a little too weakly.", "water": "With outer waters, a water molecule's chemical potential is the step from (H₂O)₁₂ to (H₂O)₁₃, by the means of about 16 searches of each. Without them, it's that of one molecule in the continuum, at 55.34 mol/L.", "properties": "Charges, spins and Wiberg's bond orders are of ωB97M-V's orbitals in SMD, in intrinsic atomic orbitals that are built on the free atoms' Hartree–Fock orbitals. The frontier levels are that calculation's too, where the lowest empty one is often a diffuse state, and the dipole is about the centre of mass.", "tests": "Of 464 species that were searched again with twice the starts, 13 came out over 14 kJ/mol lower with outer waters, which is 2.5 powers of ten in a constant, and 13 as much higher. The largest fall was 25 kJ/mol. Of 925 searches of outer waters on ions that had several, 1 ended over 25 kJ/mol above their middle one, or the lower of two. Such a stray is left out, but wouldn't be noticed in a complex with a ligand, which nearly always has only one. In 189 reactions with no outer waters, ωB97M-V/def2-QZVPPD was 2.9 kJ/mol from the main method on average (4.2% of their free energies' mean size). In 189 reactions with no outer waters, ωB97M-V by Psi4 was 0.9 kJ/mol from the main method on average (1.3% of their free energies' mean size).", "runs": "The runs below include those on rival forms, whose warnings needn't apply to the forms that are used."}, "results": [{"model": "with 12 outer waters", "equation": "[Cu(H₂O)₄]⁺ + N₂H₄ ⇌ [Cu(N₂H₄)(H₂O)₃]⁺ + H₂O", "known_error": "Against 553 binding constants that were measured, or follow from measured constants, ωB97M-V's values with 12 outer waters were 2.5 powers of ten off on average (50% of their mean size), with a mean error of +1.8. The other methods' average misses were: PBE0-D3(BJ) 3.3, r²SCAN-D4 2.9, CCSD(T) 2.5 (on 131). Between like-charged cases that differ only in the ion or the ligand, the 2741 changes were off by 67% of their measured mean size, and 92% of the 1754 of a power of ten or more had the right sign. Within one oxidation state, the 2708 changes were off by 67% of their measured mean size, and 92% of the 1736 of a power of ten or more had the right sign. The check of ωB97M-V, whose marks were 2 powers of ten, 50% and 85%, was missed. For the 270 with a ligand that we class, like this one, as binding by one donor, the mean error was +0.3, with a standard deviation of 1.9. For the 8 with this case's charges, the mean error was +0.3, with a standard deviation of 1.5. For the 5 with this ion, the mean error was −1.1, with a standard deviation of 1.3. Too few have this ligand to give an error for those.", "scatter": "Independent searches of one solute's outer waters scatter by about 6 kJ/mol, which here is a standard deviation of about 1.4 in the value.", "log₁₀ K of binding": {"ωB97M-V": 5.9, "PBE0-D3(BJ)": 5.6, "r²SCAN-D4": 6.2}, "agreement": "The 3 methods agree in sign, and span 0.6, or 10% of ωB97M-V's value. They share the structures and the model of the water, whose errors aren't in that spread."}, {"model": "with no outer waters", "equation": "[Cu(H₂O)₄]⁺ + N₂H₄ ⇌ [Cu(N₂H₄)(H₂O)₂]⁺ + 2 H₂O", "known_error": "Against 553 binding constants that were measured, or follow from measured constants, ωB97M-V's values with no outer waters were 9.3 powers of ten off on average (185% of their mean size), with a mean error of +9.3. The other methods' average misses were: PBE0-D3(BJ) 10.0, r²SCAN-D4 10.1, LC-ωPBE-D3(BJ) 10.4, CCSD(T) 9.1 (on 188). Between like-charged cases that differ only in the ion or the ligand, the 2741 changes were off by 121% of their measured mean size, and 93% of the 1754 of a power of ten or more had the right sign. Within one oxidation state, the 2708 changes were off by 120% of their measured mean size, and 93% of the 1736 of a power of ten or more had the right sign. The check of ωB97M-V, whose marks were 2 powers of ten, 50% and 85%, was missed. For the 270 with a ligand that we class, like this one, as binding by one donor, the mean error was +6.9, with a standard deviation of 5.1. For the 8 with this case's charges, the mean error was +3.2, with a standard deviation of 1.3. For the 5 with this ion, the mean error was +1.9, with a standard deviation of 2.8. Too few have this ligand to give an error for those.", "log₁₀ K of binding": {"ωB97M-V": 6.7, "PBE0-D3(BJ)": 8.1, "r²SCAN-D4": 8.9, "LC-ωPBE-D3(BJ)": 8.2, "CCSD(T)": 9.8}, "agreement": "The 5 methods agree in sign, and span 3.1, or 46% of ωB97M-V's value. They share the structures and the model of the water, whose errors aren't in that spread.", "in_another_continuum": {"ωB97M-V in C-PCM": 5.0}}], "free_energy's_parts_kJ_per_mol": {"ωB97M-V energy in a vacuum": -7.6, "ωB97M-V SMD solvation": -32.3, "B3LYP-D4 nuclear motion, with spin and symmetry": 1.7, "total with no outer waters": -38.3, "ωB97M-V change to the model with outer waters": 4.7, "total with 12 outer waters": -33.5}, "species": [{"species": "[Cu(H₂O)₄]⁺", "spin": "singlet", "coordination_number": 4, "shape": "tetrahedral", "bonds_to_the_centre": [{"donor": "H₂O", "B3LYP-D4_lengths_Å": [2.13, 2.135, 2.158, 2.171], "ωB97M-V_bond_orders": [0.12, 0.11, 0.1, 0.1]}], "ωB97M-V_charges_e": {"Cu": 0.76, "H₂O, on average": 0.06}, "most_positive_proton": {"on": "O", "ωB97M-V_charge_e": 0.43, "B3LYP-D4_bond_length_Å": 0.97}, "ωB97M-V_levels_eV": {"highest filled": -8.526, "lowest empty": 0.333}, "ωB97M-V_dipole_D": 4.19, "ωB97M-V_SMD_solvation_energy_kJ_per_mol": -285.2, "CCSD_T1_diagnostic": 0.0129, "B3LYP-D4_zero_point_energy_kJ_per_mol": 247.7, "B3LYP-D4_symmetric_stretch_of_the_bonds_to_the_centre_cm⁻¹": 277, "symmetry_number": 12, "searched": {"relaxations by the learned potential": 264, "constitutions ranked by DFT": 9, "forms that DFT began to relax": 6}, "other_forms": [{"form": "[Cu(H₂O)₃]⁺", "spin": "singlet", "shape": "T-shaped", "donors": {"H₂O": 3}, "free_energy_above_it_with_no_outer_waters_kJ_per_mol": {"ωB97M-V": -3.2, "PBE0-D3(BJ)": -3.8, "r²SCAN-D4": -4.4, "LC-ωPBE-D3(BJ)": -6.5}}, {"form": "[Cu(H₂O)₂]⁺", "spin": "singlet", "shape": "linear", "donors": {"H₂O": 2}, "free_energy_above_it_with_no_outer_waters_kJ_per_mol": {"ωB97M-V": -0.9, "PBE0-D3(BJ)": -2.3, "r²SCAN-D4": 0.8, "LC-ωPBE-D3(BJ)": -6.2}}], "forms_compared_with_outer_waters": {"about": "Each is from its own search, and as DFT left it. Their free energies are by ωB97M-V and the learned potential's vibrations, and are unsure by about 10 kJ/mol. ", "forms": [{"form": "[Cu(H₂O)₄]⁺", "spin": "singlet", "shape": "tetrahedral", "donors": {"H₂O": 4}, "free_energy_kJ_per_mol": 0}, {"form": "[Cu(H₂O)₃]⁺", "spin": "singlet", "shape": "trigonal planar", "donors": {"H₂O": 3}, "free_energy_kJ_per_mol": 6}]}, "its_clusters_with_outer_waters": [{"hydrogen_bonds_given_to_the_outer_waters": 8, "hydrogen_bonds_taken_from_them": 4, "ωB97M-V_charge_on_them_e": 0.31, "B3LYP-D4_bonds_to_the_centre_Å": {"H₂O": [2.062, 2.175, 2.176, 2.201]}, "ωB97M-V_chemical_potential_less_that_with_no_outer_waters_kJ_per_mol": -1.8}, {"hydrogen_bonds_given_to_the_outer_waters": 8, "hydrogen_bonds_taken_from_them": 4, "ωB97M-V_charge_on_them_e": 0.32, "B3LYP-D4_bonds_to_the_centre_Å": {"H₂O": [2.064, 2.183, 2.183, 2.208]}, "ωB97M-V_chemical_potential_less_that_with_no_outer_waters_kJ_per_mol": -3.8}]}, {"species": "N₂H₄", "spin": "singlet", "most_positive_proton": {"on": "N", "ωB97M-V_charge_e": 0.305, "B3LYP-D4_bond_length_Å": 1.021}, "ωB97M-V_most_negative_donor's_charge_e": -0.59, "ωB97M-V_levels_eV": {"highest filled": -9.642, "lowest empty": 1.59}, "ωB97M-V_dipole_D": 2.79, "ωB97M-V_SMD_solvation_energy_kJ_per_mol": -22.7, "CCSD_T1_diagnostic": 0.0088, "B3LYP-D4_zero_point_energy_kJ_per_mol": 139.0, "symmetry_number": 2, "searched": {"relaxations by the learned potential": 132, "constitutions ranked by DFT": 1, "forms that DFT began to relax": 2}, "its_clusters_with_outer_waters": [{"hydrogen_bonds_given_to_the_outer_waters": 0, "hydrogen_bonds_taken_from_them": 2, "ωB97M-V_charge_on_them_e": -0.22, "ωB97M-V_chemical_potential_less_that_with_no_outer_waters_kJ_per_mol": -5.0}, {"hydrogen_bonds_given_to_the_outer_waters": 0, "hydrogen_bonds_taken_from_them": 2, "ωB97M-V_charge_on_them_e": -0.22, "ωB97M-V_chemical_potential_less_that_with_no_outer_waters_kJ_per_mol": 3.2}, {"hydrogen_bonds_given_to_the_outer_waters": 1, "hydrogen_bonds_taken_from_them": 2, "ωB97M-V_charge_on_them_e": -0.2, "ωB97M-V_chemical_potential_less_that_with_no_outer_waters_kJ_per_mol": -6.1}]}, {"species": "[Cu(N₂H₄)(H₂O)₂]⁺", "spin": "singlet", "coordination_number": 3, "shape": "T-shaped", "opposite_each_other": ["H₂O and amine N of N₂H₄"], "bonds_to_the_centre": [{"donor": "amine N of N₂H₄", "B3LYP-D4_lengths_Å": [1.953], "ωB97M-V_bond_orders": [0.26]}, {"donor": "H₂O", "B3LYP-D4_lengths_Å": [1.944, 2.518], "ωB97M-V_bond_orders": [0.19, 0.04]}], "ωB97M-V_charges_e": {"Cu": 0.73, "N₂H₄": 0.21, "H₂O, on average": 0.03}, "most_positive_proton": {"on": "O", "ωB97M-V_charge_e": 0.445, "B3LYP-D4_bond_length_Å": 0.972}, "ωB97M-V_levels_eV": {"highest filled": -9.005, "lowest empty": 0.537}, "ωB97M-V_dipole_D": 3.74, "ωB97M-V_SMD_solvation_energy_kJ_per_mol": -278.6, "CCSD_T1_diagnostic": 0.0161, "B3LYP-D4_zero_point_energy_kJ_per_mol": 276.6, "symmetry_number": 1, "searched": {"relaxations by the learned potential": 176, "constitutions ranked by DFT": 8, "forms that DFT began to relax": 9}, "other_forms": [{"form": "[Cu(N₂H₄)(H₂O)]⁺", "spin": "singlet", "shape": "linear", "donors": {"amine N of N₂H₄": 1, "H₂O": 1}, "free_energy_above_it_with_no_outer_waters_kJ_per_mol": {"ωB97M-V": -6.9, "PBE0-D3(BJ)": -5.3, "r²SCAN-D4": -1.0, "LC-ωPBE-D3(BJ)": -8.5}}], "B3LYP-D4_harmonic_wavenumbers_cm⁻¹": "59 79 88 94 138 185 250 257 310 376 432 455 481 616 630 800 978 1088 1148 1285 1402 1582 1599 1607 1621 3368 3439 3464 3506 3552 3741 3808 3814", "B3LYP-D4_atoms_Å": "Cu 0.000 0.000 0.000; N 1.612 -0.664 0.880; N 2.622 -1.054 -0.077; H 1.442 -1.406 1.569; H 1.989 0.129 1.410; H 2.292 -1.903 -0.542; H 3.483 -1.304 0.420; O -1.723 0.531 -0.726; O 1.565 0.909 -1.751; H 1.371 0.556 -2.632; H -2.470 0.541 -0.105; H 2.196 0.263 -1.349; H -1.738 1.396 -1.171", "forms_compared_with_outer_waters": {"about": "Each is from its own search, and as DFT left it. Their free energies are by ωB97M-V and the learned potential's vibrations, and are unsure by about 10 kJ/mol. ", "forms": [{"form": "[Cu(N₂H₄)(H₂O)₃]⁺", "spin": "singlet", "shape": "tetrahedral", "donors": {"amine N of N₂H₄": 1, "H₂O": 3}, "free_energy_kJ_per_mol": 0}, {"form": "[Cu(N₂H₄)(H₂O)₂]⁺", "spin": "singlet", "shape": "T-shaped", "donors": {"amine N of N₂H₄": 1, "H₂O": 2}, "free_energy_kJ_per_mol": 5}]}, "its_clusters_with_outer_waters": [{"its_form_in_this_cluster": {"form": "[Cu(N₂H₄)(H₂O)₃]⁺", "spin": "singlet", "shape": "tetrahedral", "donors": {"amine N of N₂H₄": 1, "H₂O": 3}}, "hydrogen_bonds_given_to_the_outer_waters": 8, "hydrogen_bonds_taken_from_them": 4, "ωB97M-V_charge_on_them_e": 0.15, "B3LYP-D4_bonds_to_the_centre_Å": {"amine N of N₂H₄": [1.994], "H₂O": [2.076, 2.288, 2.389]}, "ωB97M-V_chemical_potential_less_that_with_no_outer_waters_kJ_per_mol": -18.8}], "the_first_cluster's_B3LYP-D4_atoms_Å": "Cu 0.000 0.000 0.000; N -1.531 0.568 -1.144; N -1.383 0.318 -2.559; H -2.395 0.143 -0.792; H -1.647 1.583 -1.027; H -2.248 0.574 -3.046; H -1.256 -0.694 -2.685; O 0.657 -0.105 1.967; O 2.048 0.508 -0.885; O 0.196 -2.374 -0.188; H 1.570 -0.470 2.102; H 0.652 0.810 2.354; H 1.795 0.871 -1.767; H 2.277 1.289 -0.329; H -0.161 -2.623 0.684; H 1.174 -2.462 -0.148; O 3.129 -1.173 2.279; H 3.193 -1.582 1.383; H 3.116 -1.918 2.900; O 2.927 -1.975 -0.317; H 2.737 -1.062 -0.652; H 3.598 -2.355 -0.903; O 0.940 1.581 -3.135; H 1.208 1.494 -4.061; H 0.044 1.116 -3.041; O 0.895 3.824 -1.504; H 1.433 3.520 -0.738; H 0.955 3.087 -2.155; O 2.303 2.776 0.665; H 3.125 3.171 0.993; H 1.691 2.723 1.443; O -1.059 -2.717 -2.603; H -0.407 -3.079 -3.222; H -0.590 -2.674 -1.737; O -1.270 -1.970 2.323; H -0.543 -1.304 2.397; H -1.347 -2.377 3.199; O -2.072 2.593 1.854; H -1.979 2.936 0.935; H -2.421 1.677 1.762; O 0.497 2.462 2.677; H 0.598 2.791 3.600; H -0.459 2.569 2.426; O -3.134 0.005 1.630; H -2.539 -0.728 1.912; H -3.922 -0.083 2.187; O -1.672 3.524 -0.715; H -2.223 4.207 -1.123; H -0.737 3.711 -1.002; O 0.888 3.357 5.262; H 0.616 4.280 5.386; H 0.368 2.862 5.915"}], "run_times": ["a search by a learned potential (OrbMol-v2, with a cheap continuum), with single points by B3LYP-D4 in C-PCM water in PySCF, 3 runs (3 to 16 atoms): 18 to 95 s each on 8 vCPUs (AMD EPYC).", "relaxation of the likeliest forms by B3LYP-D4 in C-PCM water, in PySCF, 3 runs (3 to 13 atoms): 17 to 305 s each on 4 vCPUs (AMD EPYC, Intel Xeon).", "a search by a learned potential (OrbMol-v2, with a cheap continuum), with single points and forces by B3LYP-D4 in C-PCM water in PySCF, 2 runs (13 to 16 atoms): 83 to 172 s each on 8 vCPUs (AMD EPYC, Intel Xeon).", "vibrations by B3LYP-D4 in C-PCM water, in PySCF, 7 runs (3 to 13 atoms): 5 to 224 s each on 4 vCPUs (AMD EPYC).", "def2-TZVPD single points in PySCF, in four functionals in SMD water, and in ωB97M-V also in C-PCM and a vacuum, 9 runs (3 to 13 atoms): 11 to 311 s each on 4 vCPUs (AMD EPYC).", "a search of outer waters by a learned potential (OrbMol-v2, with a cheap continuum), 10 runs (42 to 52 atoms): 464 to 996 s each on 32 vCPUs (AMD EPYC, Intel Xeon).", "relaxation with outer waters by B3LYP-D4 in C-PCM water, in PySCF, 10 runs (42 to 52 atoms): 387 to 869 s each on 16 vCPUs (AMD EPYC, Intel Xeon).", "def2-TZVPD single points in PySCF, in three functionals in SMD water, 7 runs (46 to 52 atoms): 637 to 1,025 s each on 16 vCPUs (AMD EPYC, Intel Xeon).", "vibrations with outer waters by B3LYP-D4 in C-PCM water, in PySCF, 9 runs (42 to 52 atoms): 959 to 1,700 s each on 32 vCPUs (AMD EPYC, Intel Xeon).", "def2-TZVPD single points in PySCF, in three functionals in SMD water, 3 runs (42 atoms): 605 to 648 s each on 8 vCPUs (AMD EPYC).", "relaxation of the likeliest forms by B3LYP-D4 in C-PCM water, in PySCF (16 atoms): 656 s on 8 vCPUs (Intel Xeon).", "a search for forms with more bound waters by a learned potential (OrbMol-v2, with a cheap continuum), with single points by B3LYP-D4 in C-PCM water in PySCF (16 atoms): 44 s on 8 vCPUs (AMD EPYC)."]}